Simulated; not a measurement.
{"formula": "MoS2", "space_group": "P6_3/mmc", "property": "point defect", "of": {"defect": "Sb on S's site"}, "method": {"name": "r²SCAN+rVV10 supercell at one k-point, searched from several starting structures in PBEsol, corrected for its size, and set against HSE06's band edges, with the energies of the states that are stable or nearly so from a larger supercell of 114 atoms", "program": "VASP 6.6.1, with our DFT code for the band edges and the permittivity, and pydefect 0.10.1 for the correction", "known_error": "This sort of defect wasn't checked systematically, but donors' levels deeper than 0.1 eV were 0.4 eV from measured ones on average, and anion vacancies' 0.6 eV; formation energies were 0.5 eV off for Schottky and Frenkel pairs, nearly all in halides, and a like calculation of neutral oxygen vacancies was 0.8 eV off; those tests had no larger supercell."}, "notes": ["Charges from +1 to −1 were calculated, in a supercell of 54 atoms whose images lie 9.5 Å apart. There, at one mean-value k-point, away from Γ, VASP relaxed ten defect structures with PBEsol, and then, with r²SCAN+rVV10, the best at each charge that the defect held. A relaxation stops, often at its first step in the second functional, once it is predicted to gain under 4 meV more in the first or 8 meV in the second, and that gain is counted. One that runs out of steps may have up to 50 meV left. The size correction (after Kumagai and Oba) uses a static permittivity of 5.8 to 14.8 by axis.", "Only the nearest neighbours are listed, so longer bonds may be left out."], "caution": "Some of these results are doubtful; see the notes after them.", "values": {"host_band_gap_eV": 1.47, "stable_charges": [0, -1], "transition_levels": [{"charges": "0/-1", "above_valence_band_eV": 0.09, "below_conduction_band_eV": 1.39, "kind": "shallow acceptor"}], "formation_energy_with_fermi_level_at_valence_band_top_eV": {"0": 1.31, "-1": 1.4}, "formation_energy_with_fermi_level_in_mid_gap_eV": 0.66, "growth_for_these_energies": {"favours_the_defect": "most", "chemical_potentials_from_elements_at_0_K_eV": {"Sb": -0.04, "S": -1.44}, "in_equilibrium_with": ["solid Mo₂SbS₂ from the Materials Project", "solid MoSb₂S from the Materials Project"]}}, "structure": {"cell": {"a": 3.173, "c": 12.435}, "sites": [["Mo", "2c", "1/3", "2/3", 0.25], ["S", "4f", "1/3", "2/3", 0.6249]], "relaxed_in": "r²SCAN+rVV10", "starting_structure": "a measured one from the Crystallography Open Database"}, "ground_state": {"method": "r²SCAN+rVV10", "program": "our DFT code", "energy_above_hull_meV_per_atom": 0, "magnetic_order": "none"}, "notes_on_the_results": {"notes": ["Aligned by the mean electrostatic potential, HSE06's valence-band top lies 0.28 eV below r²SCAN+rVV10's, and its conduction-band bottom 0.18 eV above r²SCAN+rVV10's, whose gap is 1.02 eV with the supercell's settings. Unless it is said below, a deep level stays put while those edges move, so its depth changes by that edge's shift.", "With r²SCAN+rVV10, VASP also relaxed the states that are stable or nearly so in a larger supercell, of 114 atoms whose images lie 13.8 Å apart, and corrected them likewise. That changed their energies by +0.03 eV at +1, +0.01 eV at 0 and −0.04 eV at −1. The results include those changes, while the structures and any other state's energy are the first cell's. Counting from the valence-band top, the first cell alone gave (0/−1) shallow, about 0.086 eV from the valence-band top by a hydrogen-like model.", "The level (0/−1) is shallow: no deeper state of its hole was found by a search that began in PBEsol, and a hydrogen-like model with a calculated band mass of 0.74 free-electron masses binds it by roughly 0.086 eV.", "At a charge of −1, it has 3 Mo at 2.74 Å and 9 S at 3.20 to 3.30 Å, where S had 3 Mo at 2.40 Å and 6 S at 3.17 Å, and lies 0.4 Å off the site.", "With the Fermi level at the valence-band top, the formation energy is 1.65 eV at a charge of +1. By these runs that charge is never stable, and in a larger cell the defect may not keep it.", "With the Fermi level less than 0.08 eV below the conduction-band bottom its energy is below zero, so it would form until it had pushed the Fermi level back. The supercell's shape and volume were held, and the strain around this Sb reaches its images, so the formation energies may be too high or too low.", "The functionals r²SCAN+rVV10, HSE06 and DD-RSH-CAM agree that this defect can turn negative (an acceptor level), and that it is stable at a charge of 0 and −1. A level counts here however deep it is, and needn't dope the crystal. No level has a value in two of them. These results aren't independent: each hybrid starts from r²SCAN+rVV10's structures and spins and tries no other charge, and r²SCAN+rVV10 takes HSE06's band edges.", "The remaining notes are on the crystal's structure and ground state.", "At its size, the gap in r²SCAN+rVV10 is typically 20 to 40% too narrow, by our tests, and can be under half the real one."]}, "run_times": {"this_property": ["Our DFT code, r²SCAN single point, 2 runs (6 atoms): 4 s (98 k-points) and 9 s (432 k-points) on 4 vCPUs (Intel Xeon).", "Our DFT code, r²SCAN single point with band energies, 4 runs (6 atoms): from 7 s (98 k-points, bands at 8 k-points) to 11 s (98 k-points, bands at 79 k-points) on 4 vCPUs (Intel Xeon), summing to 34 s.", "Our DFT code, HSE06 single point with band energies (6 atoms, 243 k-points, bands at 4 k-points): 47 s on 16 vCPUs (Intel Xeon).", "Our DFT code, r²SCAN DFPT Γ-point phonons, permittivity and Born charges with their ground state (6 atoms, 243 k-points, further k-points of its own for the field's response): 12 s on 16 vCPUs (Intel Xeon).", "pydefect, finite-size charge corrections, 12 runs: 1 to 4 s each on 4 vCPUs (AMD EPYC), summing to 28 s.", "Its runs, timed or not, include those on the perfect crystal, and any on an element, but not those behind its hull of competing phases."]}}